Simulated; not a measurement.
{"material": "PbSn₀.₇₅Ti₀.₂₅O₃/LaInO₃ on PbSn₀.₇₅Ti₀.₂₅O₃(001)", "family": "junctions of perovskite oxides", "design": {"substrate": "PbSn0.75Ti0.25O3", "face": "001", "first": "PbSn0.75Ti0.25O3", "second": "LaInO3"}, "junction": "PbSn₀.₇₅Ti₀.₂₅O₃/LaInO₃ on PbSn₀.₇₅Ti₀.₂₅O₃(001)", "structure": "perovskite", "substrate": "PbSn₀.₇₅Ti₀.₂₅O₃", "face": "(001)", "method": {"program": "dft", "version": "0.2.0 for most permittivities and relaxations of superlattices", "settings": "PAW at 520 eV. Each layer is relaxed in r²SCAN as a strained bulk crystal. Its band edges are those of a dielectric-dependent hybrid, which is PBE0 with its share of exact exchange set once to the inverse of the layer's electronic permittivity in r²SCAN. r²SCAN adds the shifts from a finer k-mesh and from spin–orbit coupling. The potentials at the atoms of an r²SCAN superlattice line up the two layers, whose middles are held while the interfaces relax, and the barriers are the mean of its two interfaces'."}, "check_against_measurements": {"summary": "The barrier for holes was compared with five measured junctions (Schafranek et al., 2011; Treske et al., 2015; Baniecki et al., 2017; Kim et al., 2019; Hoffmann et al., 2026), which are too few for a verdict. Two of the five are photoemission values that their authors think 0.3 and 0.4 eV too small, and two more junctions were left out since laboratories disagree. Its mean error was 0.58 eV in a value, more than the measured values' mean size of 0.34 eV, and 0.43 eV in a change between two junctions, which beats predicting no change (0.73 eV) only through one of the five. Two barriers calculated as 1.1 eV were measured as 0.16 and 0.30 eV, and one calculated as −0.54 eV as 0.15 eV. HSE06, which hadn't been chosen beforehand, did better on the same five, with 0.37 eV in a value and 0.16 eV in a change. The barrier for electrons did worse than predicting no change, with a mean error of 1.2 eV on six junctions, whose values were derived from valence offsets and gaps, or from tunnelling fits that their authors call underestimates (Kim et al., 2017 and 2019; Cho et al., 2021). Alloys and the gaps are unchecked.", "properties": {"barrier for holes": {"bar": "missed, with too few cases, an error in a change of 0.43 eV, against a bar of 0.35 and 0.73 for predicting no change, and an error in a value of 0.58 eV, against a bar of 0.17", "least_change_taken_as_resolved": "0.75 eV"}}, "failed": {"barrier for electrons": "an error in a change of 0.83 eV, against a bar of 0.13 and 0.27 for predicting no change"}}, "warnings": "An alloy is one small ordered cell, the interfaces are undoped, and the atoms don't vibrate. Whether a layer could be grown, or would relax its strain, separate or take another structure, is untested. Each bulk layer keeps a centre of inversion, so a ferroelectric is calculated unpolarised. The superlattice's free planes can polarise. In five junctions with a titanate, barring their moves in the plane changed the r²SCAN line-up by up to 0.05 eV. Relaxed in the DFT code's r²SCAN, eleven alloys' lattice constants lay from 0.1% below to 0.8% above the interpolated ones, so an alloy's strains can be out by that much. Two B cations in equal amounts are in rock-salt order, whose gap may be far from a random alloy's. The layers share an AO plane at one interface and a BO₂ plane at the other, and the barriers are the mean of the two. Those planes leave no charge even where the cations' valences differ, so any electron gas is left out.", "definitions": "The barrier for electrons is the second layer's conduction edge less the first's, and that for holes is the first's valence edge less the second's. Of the four methods, the last is the result, and the only one that the check against measurements speaks of. The substrate only sets the lattice in the plane. Strain is positive under tension, against a lattice that in an alloy is interpolated linearly between calculated ones.", "barriers_from_the_first_layer_into_the_second_eV": {"r²SCAN": {"electrons": 0.734, "holes": -0.112}, "HSE06": {"electrons": 0.746, "holes": 0.056}, "dielectric-dependent hybrid": {"electrons": 0.882, "holes": 0.315}, "that hybrid with spin–orbit coupling": {"electrons": 1.139, "holes": 0.304}}, "calculated_alignment": "straddling (type I)", "layers": [{"material": "PbSn₀.₇₅Ti₀.₂₅O₃", "is_an_ordered_model_of_an_alloy": true, "strains_along_the_cell_vectors_in_the_plane_percent": [0.0, 0.0], "principal_strains_in_the_plane_percent": [0.0, 0.0], "strain_along_the_growth_percent": 0.24, "mean_bonds_A": {"Sn–O": 2.064, "Ti–O": 1.984}, "mean_B_O_B_angles_degrees": {"in the plane": 163.6, "across the plane": 164.0}, "electronic_permittivity_r2scan": 5.95, "share_of_exact_exchange": 0.168, "orbitals_of_the_edges_r2scan": {"valence": {"O 2s": 0.006, "O 2p": 0.705, "Sn 5p": 0.01, "Pb 6s": 0.276}, "conduction": {"O 2s": 0.189, "O 2p": 0.112, "Sn 5s": 0.071, "Ti 3d": 0.168, "Pb 6p": 0.457}}, "gap_eV": {"r²SCAN": 2.949, "HSE06": 3.607, "dielectric-dependent hybrid": 3.7, "that hybrid with spin–orbit coupling": 3.455}, "structure_before_relaxing_A": {"symbols": ["O", "O", "O", "O", "O", "O", "O", "O", "O", "O", "O", "O", "Sn", "Sn", "Sn", "Ti", "Pb", "Pb", "Pb", "Pb"], "cell": [[5.71, 0.0, 0.0], [0.0, 5.71, 0.0], [0.0, 0.0, 8.075]], "positions": [[1.28475, 1.57025, -0.201879], [4.13975, 1.28475, 0.201879], [1.57025, 4.42525, -0.201879], [4.42525, 4.13975, 0.201879], [0.285494, 0.0, 2.01875], [2.569506, 2.855, 2.01875], [1.28475, 1.57025, 4.239379], [4.13975, 1.28475, 3.835621], [1.57025, 4.42525, 4.239379], [4.42525, 4.13975, 3.835621], [-0.285494, 0.0, 6.05625], [3.140494, 2.855, 6.05625], [0.0, 0.0, 0.0], [2.855, 2.855, 0.0], [0.0, 0.0, 4.0375], [2.855, 2.855, 4.0375], [2.855, 0.0, 2.01875], [0.0, 2.855, 2.01875], [2.855, 0.0, 6.05625], [0.0, 2.855, 6.05625]]}, "structure_after_relaxing_A": {"symbols": ["O", "O", "O", "O", "O", "O", "O", "O", "O", "O", "O", "O", "Sn", "Sn", "Sn", "Ti", "Pb", "Pb", "Pb", "Pb"], "cell": [[5.71, 0.0, 0.0], [0.0, 5.71, 0.0], [0.01939, -0.040184, 8.09405]], "positions": [[1.185905, 1.646767, 7.858773], [3.996218, 1.141278, 0.006365], [1.733171, 4.528537, 8.087684], [4.543485, 4.023049, 0.235276], [0.232878, 0.202638, 2.025678], [2.68034, 2.662852, 2.069], [1.517392, 1.395849, 4.268238], [4.326292, 1.507422, 4.038067], [1.403097, 4.162393, 4.055983], [4.211997, 4.273966, 3.825812], [5.496512, -0.242823, 6.068371], [3.04905, 3.006964, 6.02505], [0.0, 0.0, 0.0], [2.855, 2.855, 0.0], [0.009695, -0.020092, 4.047025], [2.864695, 2.834908, 4.047025], [2.827742, 0.03442, 2.041162], [0.040969, 2.813935, 2.115696], [2.901648, -0.074604, 6.052888], [-0.021579, 2.855881, 5.978353]]}}, {"material": "LaInO₃", "is_an_ordered_model_of_an_alloy": false, "strains_along_the_cell_vectors_in_the_plane_percent": [-2.21, -2.21], "principal_strains_in_the_plane_percent": [-2.21, -2.21], "strain_along_the_growth_percent": 2.52, "mean_bonds_A": {"In–O": 2.154}, "mean_B_O_B_angles_degrees": {"in the plane": 143.9, "across the plane": 145.6}, "electronic_permittivity_r2scan": 4.46, "share_of_exact_exchange": 0.224, "orbitals_of_the_edges_r2scan": {"valence": {"O 2p": 0.928, "In 4d": 0.06, "La 4f": 0.008}, "conduction": {"O 2s": 0.253, "O 2p": 0.154, "In 5s": 0.333, "La 5s": 0.023, "La 6s": 0.225, "La 4f": 0.011}}, "gap_eV": {"r²SCAN": 3.572, "HSE06": 4.408, "dielectric-dependent hybrid": 4.898, "that hybrid with spin–orbit coupling": 4.898}, "structure_before_relaxing_A": {"symbols": ["O", "O", "O", "O", "O", "O", "O", "O", "O", "O", "O", "O", "In", "In", "In", "In", "La", "La", "La", "La"], "cell": [[5.71, 0.0, 0.0], [0.0, 5.71, 0.0], [0.0, 0.0, 8.368425]], "positions": [[1.28475, 1.57025, -0.209226], [4.13975, 1.28475, 0.209226], [1.57025, 4.42525, -0.209226], [4.42525, 4.13975, 0.209226], [0.285479, 0.0, 2.092106], [2.569521, 2.855, 2.092106], [1.28475, 1.57025, 4.393438], [4.13975, 1.28475, 3.974987], [1.57025, 4.42525, 4.393438], [4.42525, 4.13975, 3.974987], [-0.285479, 0.0, 6.276318], [3.140479, 2.855, 6.276318], [0.0, 0.0, 0.0], [2.855, 2.855, 0.0], [0.0, 0.0, 4.184212], [2.855, 2.855, 4.184212], [2.855, 0.0, 2.092106], [0.0, 2.855, 2.092106], [2.855, 0.0, 6.276318], [0.0, 2.855, 6.276318]]}, "structure_after_relaxing_A": {"symbols": ["O", "O", "O", "O", "O", "O", "O", "O", "O", "O", "O", "O", "In", "In", "In", "In", "La", "La", "La", "La"], "cell": [[5.71, 0.0, 0.0], [0.0, 5.71, 0.0], [0.0, 0.0, 8.465397]], "positions": [[1.137463, 1.713956, 7.948147], [3.992463, 1.141044, 0.51725], [1.717537, 4.568956, 7.948147], [4.572537, 3.996044, 0.51725], [0.618586, 0.213221, 2.116349], [2.236414, 3.068221, 2.116349], [1.137463, 1.713956, 4.749949], [3.992463, 1.141044, 3.715448], [1.717537, 4.568956, 4.749949], [4.572537, 3.996044, 3.715448], [5.091414, -0.213221, 6.349048], [3.473586, 2.641779, 6.349048], [-0.0, -0.0, -0.0], [2.855, 2.855, -0.0], [0.0, -0.0, 4.232699], [2.855, 2.855, 4.232699], [2.93552, -0.26063, 2.116349], [-0.08052, 2.59437, 2.116349], [2.77448, 0.26063, 6.349048], [0.08052, 3.11563, 6.349048]]}}], "superlattice": {"thicknesses_A": {"LaInO₃": 23.3, "PbSn₀.₇₅Ti₀.₂₅O₃": 26.3}, "atoms_held": [1, 3, 6, 8, 11, 14, 17, 20, 23, 26, 29, 31, 34, 36, 39, 42, 45, 48, 51, 53, 56, 59, 63, 66, 70, 73, 76, 79, 82, 85, 89, 92, 95, 98, 102, 105, 108, 111, 115, 118], "structure_before_relaxing_A": {"symbols": ["O", "O", "O", "O", "O", "O", "O", "O", "O", "O", "O", "O", "O", "O", "O", "O", "O", "O", "O", "O", "O", "O", "O", "O", "O", "O", "O", "O", "O", "O", "O", "O", "O", "In", "In", "In", "In", "In", "In", "In", "In", "In", "In", "In", "La", "La", "La", "La", "La", "La", "La", "La", "La", "La", "La", "O", "O", "O", "O", "O", "O", "O", "O", "O", "O", "O", "O", "O", "O", "O", "O", "O", "O", "O", "O", "O", "O", "O", "O", "O", "O", "O", "O", "O", "O", "O", "O", "O", "O", "O", "O", "O", "O", "O", "Sn", "Sn", "Sn", "Sn", "Sn", "Sn", "Sn", "Sn", "Sn", "Sn", "Ti", "Ti", "Ti", "Pb", "Pb", "Pb", "Pb", "Pb", "Pb", "Pb", "Pb", "Pb", "Pb", "Pb", "Pb", "Pb"], "cell": [[5.71, 0.0, 0.0], [0.0, 5.71, 0.0], [0.063018, -0.130598, 49.585504]], "positions": [[1.20048, 1.583358, 49.068254], [1.137463, 1.713956, 7.948147], [1.137463, 1.713956, 16.413544], [3.992463, 1.141044, 8.982647], [3.992463, 1.141044, 17.448044], [1.780554, 4.438358, 49.068254], [1.717537, 4.568956, 7.948147], [1.717537, 4.568956, 16.413544], [4.572537, 3.996044, 8.982647], [4.572537, 3.996044, 17.448044], [0.618586, 0.213221, 2.116349], [0.618586, 0.213221, 10.581746], [0.618586, 0.213221, 19.047143], [2.236414, 3.068221, 2.116349], [2.236414, 3.068221, 10.581746], [2.236414, 3.068221, 19.047143], [1.137463, 1.713956, 4.749949], [1.137463, 1.713956, 13.215346], [1.137463, 1.713956, 21.680743], [3.992463, 1.141044, 3.715448], [3.992463, 1.141044, 12.180845], [3.992463, 1.141044, 20.646242], [1.717537, 4.568956, 4.749949], [1.717537, 4.568956, 13.215346], [1.717537, 4.568956, 21.680743], [4.572537, 3.996044, 3.715448], [4.572537, 3.996044, 12.180845], [4.572537, 3.996044, 20.646242], [5.091414, 5.496779, 6.349048], [5.091414, 5.496779, 14.814445], [3.473586, 2.641779, 6.349048], [3.473586, 2.641779, 14.814445], [3.473586, 2.641779, 23.279842], [0.0, -0.0, -0.0], [5.71, -0.0, 8.465397], [5.71, -0.0, 16.930794], [2.855, 2.855, 8.465397], [2.855, 2.855, 16.930794], [5.71, -0.0, 4.232699], [5.71, -0.0, 12.698096], [5.71, -0.0, 21.163493], [2.855, 2.855, 4.232699], [2.855, 2.855, 12.698096], [2.855, 2.855, 21.163493], [2.93552, 5.44937, 2.116349], [2.93552, 5.44937, 10.581746], [2.93552, 5.44937, 19.047143], [5.62948, 2.59437, 2.116349], [5.62948, 2.59437, 10.581746], [5.62948, 2.59437, 19.047143], [2.77448, 0.26063, 6.349048], [2.77448, 0.26063, 14.814445], [0.08052, 3.11563, 6.349048], [0.08052, 3.11563, 14.814445], [0.08052, 3.11563, 23.279842], [1.171363, 1.676905, 25.068077], [1.190753, 1.636721, 33.162127], [1.210143, 1.596537, 41.256177], [4.001066, 1.131232, 25.309719], [4.020456, 1.091048, 33.403769], [4.039846, 1.050864, 41.497819], [3.996218, 1.141278, 0.006365], [1.718629, 4.558675, 25.296988], [1.738019, 4.518491, 33.391038], [1.757409, 4.478307, 41.485088], [4.548333, 4.013003, 25.53863], [4.567723, 3.972819, 33.63268], [4.587113, 3.932635, 41.72673], [4.543485, 4.023049, 0.235276], [0.237726, 0.192592, 27.329032], [0.257116, 0.152408, 35.423082], [0.276506, 0.112224, 43.517132], [2.685188, 2.652806, 27.372354], [2.704578, 2.612622, 35.466404], [2.723968, 2.572438, 43.560454], [1.52224, 1.385803, 29.571592], [1.54163, 1.345619, 37.665642], [1.56102, 1.305435, 45.759692], [4.33114, 1.497376, 29.341421], [4.35053, 1.457192, 37.435471], [4.36992, 1.417008, 45.529521], [1.407945, 4.152347, 29.359337], [1.427335, 4.112163, 37.453387], [1.446725, 4.071979, 45.547437], [4.216845, 4.26392, 29.129166], [4.236235, 4.223736, 37.223216], [4.255625, 4.183552, 45.317266], [5.48197, 5.497315, 23.277675], [5.50136, 5.457131, 31.371725], [5.52075, 5.416947, 39.465775], [5.54014, 5.376763, 47.559825], [3.053898, 2.996918, 31.328404], [3.073288, 2.956734, 39.422454], [3.092678, 2.91655, 47.516504], [5.714848, -0.010046, 25.303354], [5.734238, -0.05023, 33.397404], [5.753628, -0.090414, 41.491454], [2.859848, 2.844954, 25.303354], [2.879238, 2.80477, 33.397404], [2.898628, 2.764586, 41.491454], [2.855, 2.855, 0.0], [5.724543, -0.030138, 29.350379], [5.743933, -0.070322, 37.444429], [5.763323, -0.110506, 45.538479], [2.869543, 2.824862, 29.350379], [2.888933, 2.784678, 37.444429], [2.908323, 2.744494, 45.538479], [2.83259, 0.024374, 27.344516], [2.85198, -0.01581, 35.438566], [2.87137, -0.055994, 43.532616], [0.045817, 2.803889, 27.41905], [0.065207, 2.763705, 35.5131], [0.084597, 2.723521, 43.60715], [2.887106, -0.044466, 23.262192], [2.906496, 5.62535, 31.356242], [2.925886, 5.585166, 39.450292], [2.945276, 5.544982, 47.544342], [5.693269, 2.845835, 31.281707], [5.712659, 2.805651, 39.375757], [5.732049, 2.765467, 47.469807]]}, "structure_after_relaxing_A": {"symbols": ["O", "O", "O", "O", "O", "O", "O", "O", "O", "O", "O", "O", "O", "O", "O", "O", "O", "O", "O", "O", "O", "O", "O", "O", "O", "O", "O", "O", "O", "O", "O", "O", "O", "In", "In", "In", "In", "In", "In", "In", "In", "In", "In", "In", "La", "La", "La", "La", "La", "La", "La", "La", "La", "La", "La", "O", "O", "O", "O", "O", "O", "O", "O", "O", "O", "O", "O", "O", "O", "O", "O", "O", "O", "O", "O", "O", "O", "O", "O", "O", "O", "O", "O", "O", "O", "O", "O", "O", "O", "O", "O", "O", "O", "O", "Sn", "Sn", "Sn", "Sn", "Sn", "Sn", "Sn", "Sn", "Sn", "Sn", "Ti", "Ti", "Ti", "Pb", "Pb", "Pb", "Pb", "Pb", "Pb", "Pb", "Pb", "Pb", "Pb", "Pb", "Pb", "Pb"], "cell": [[5.71, 0.0, 0.0], [0.0, 5.71, 0.0], [0.063018, -0.130598, 49.585504]], "positions": [[1.170615, 1.697787, 49.43924], [1.137463, 1.713956, 7.948147], [1.135806, 1.708155, 16.400118], [3.992463, 1.141044, 8.982647], [3.981579, 1.127016, 17.442867], [1.894725, 4.495635, 49.437316], [1.717537, 4.568956, 7.948147], [1.71588, 4.5646, 16.407136], [4.572537, 3.996044, 8.982647], [4.569509, 3.99171, 17.460677], [0.550527, 0.184062, 2.160309], [0.618586, 0.213221, 10.581746], [0.60457, 0.195507, 19.023082], [2.306013, 3.021147, 2.112714], [2.236414, 3.068221, 10.581746], [2.247122, 3.051526, 19.024708], [1.12838, 1.732474, 4.736473], [1.137463, 1.713956, 13.215346], [1.002983, 1.806935, 21.513994], [3.979849, 1.142799, 3.747613], [3.992463, 1.141044, 12.180845], [3.982007, 1.124125, 20.637336], [1.724969, 4.582812, 4.731391], [1.717537, 4.568956, 13.215346], [1.695273, 4.539229, 21.566903], [4.573204, 3.996654, 3.741654], [4.572537, 3.996044, 12.180845], [4.566795, 3.96647, 20.738458], [5.090615, 5.497948, 6.360187], [5.091414, 5.496779, 14.814445], [3.473039, 2.642167, 6.360155], [3.473586, 2.641779, 14.814445], [3.358285, 2.865071, 23.313964], [0.019002, -0.033779, 0.043666], [5.71, 0.0, 8.465397], [5.702907, -0.00276, 16.922813], [2.855, 2.855, 8.465397], [2.856037, 2.846971, 16.924635], [5.692424, 0.005215, 4.25807], [5.71, 0.0, 12.698096], [5.715258, -0.005294, 21.128704], [2.866317, 2.863081, 4.253763], [2.855, 2.855, 12.698096], [2.824657, 2.799907, 21.148082], [2.900651, 5.481932, 2.130551], [2.93552, 5.44937, 10.581746], [2.919993, 5.427166, 19.03789], [5.643748, 2.603665, 2.135405], [5.62948, 2.59437, 10.581746], [5.630984, 2.591143, 19.068453], [2.772587, 0.262676, 6.351399], [2.77448, 0.26063, 14.814445], [0.079018, 3.115948, 6.354891], [0.08052, 3.11563, 14.814445], [0.042352, 3.068715, 23.199851], [1.204806, 1.654266, 24.966731], [1.190753, 1.636721, 33.162127], [1.187217, 1.620547, 41.301649], [4.127115, 1.264994, 25.659742], [4.020456, 1.091048, 33.403769], [4.057565, 1.077153, 41.497402], [4.026926, 1.272399, 0.53425], [1.562807, 4.407418, 24.938641], [1.738019, 4.518491, 33.391038], [1.743738, 4.475436, 41.414494], [4.500188, 4.066931, 25.603026], [4.567723, 3.972819, 33.63268], [4.557782, 3.962304, 41.734184], [4.454804, 4.044811, 0.540806], [0.364518, -0.065895, 27.32085], [0.257116, 0.152408, 35.423082], [0.300527, 0.084033, 43.522204], [2.611693, 2.743635, 27.390747], [2.704578, 2.612622, 35.466404], [2.645653, 2.830912, 43.555323], [1.500324, 1.395184, 29.554422], [1.54163, 1.345619, 37.665642], [1.436674, 1.487135, 45.716833], [4.251134, 1.353073, 29.199397], [4.35053, 1.457192, 37.435471], [4.269829, 1.394738, 45.362102], [1.491265, 4.193055, 29.504526], [1.427335, 4.112163, 37.453387], [1.573586, 4.275766, 45.676943], [4.318282, 4.145154, 29.141996], [4.236235, 4.223736, 37.223216], [4.287145, 4.180408, 45.354678], [5.293666, 5.551154, 23.306863], [5.474181, 5.479975, 31.366934], [5.52075, 5.416947, 39.465775], [5.463238, 5.827575, 47.539417], [3.126255, 2.80392, 31.329141], [3.073288, 2.956734, 39.422454], [3.160442, 2.855237, 47.535368], [5.702087, 0.018701, 25.305154], [5.734238, -0.05023, 33.397404], [5.750095, -0.091816, 41.493551], [2.864752, 2.855644, 25.316104], [2.879238, 2.80477, 33.397404], [2.900699, 2.751591, 41.484017], [2.832344, 2.850645, 0.038641], [5.743805, -0.032642, 29.340157], [5.743933, -0.070322, 37.444429], [5.745349, -0.111046, 45.543364], [2.799288, 2.87379, 29.338304], [2.888933, 2.784678, 37.444429], [2.964393, 2.693688, 45.546504], [2.907823, 0.118154, 27.458135], [2.85198, -0.01581, 35.438566], [2.884763, -0.326022, 43.550043], [-0.102879, 2.870943, 27.381864], [0.065207, 2.763705, 35.5131], [0.150801, 2.645898, 43.562001], [2.809202, 0.045301, 23.192078], [2.894936, 5.829545, 31.363201], [2.925886, 5.585166, 39.450292], [2.886001, 5.395473, 47.458586], [5.62051, 2.90587, 31.310673], [5.712659, 2.805651, 39.375757], [5.839219, 2.564667, 47.508493]]}}, "run_times": ["r²SCAN relaxation of a strained layer in the DFT code, 4 runs (20 atoms): 60 to 76 s each on 16 vCPUs (AMD EPYC, Intel Xeon).", "r²SCAN bands and permittivity of a strained layer in the DFT code, 2 runs (20 atoms): 113 to 170 s each on 16 vCPUs (AMD EPYC, Intel Xeon).", "r²SCAN, HSE06, dielectric-dependent hybrid and spin–orbit levels of a strained layer in the DFT code, 2 runs (20 atoms): 184 to 254 s each on 16 vCPUs (AMD EPYC, Intel Xeon).", "r²SCAN relaxation of the superlattice (120 atoms): 576 s on 16 vCPUs (Intel Xeon)."]}